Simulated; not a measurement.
{"formula": "ZrAs", "space_group": "R3m", "property": "optical response and colour of a metal", "method": {"name": "r²SCAN", "program": "dft", "known_error": "In our tests on 21 metals, its reflectance near 633 nm missed the measured one by 4 percentage points in the median, but by 19 to 28 in copper, TiN and AuAl₂, and in an earlier test by 38 in VN."}, "notes": ["The spectrum is that of independent particles, without local fields or spin–orbit coupling. The free electrons' damping isn't calculated, but taken as 0.1 eV. The transitions between bands are smeared by 0.1 eV, and their lifetimes, which would smooth peaks and dips, are left out.", "A reflectance is a flat surface's at normal incidence, and the colour is that of its mirror reflection in daylight. They and ε are means over polarisations. The film is free-standing and has that mean ε, and the sunlight is AM1.5G. The sphere is far smaller than the wavelength, and a value for a range is a mean over photon energy. The dip is the lowest clear local minimum from 390 to 750 nm, and its place is only rough.", "The lowest plasmon is taken as the first energy at which ε₁ rises through zero with an ε₂ under 2, or under 5 if that zero is sharp. The strongest peak of energy loss can lie far higher. Over 8 eV ε₁ often grazes zero, so the plasmon can be many eV wide, and another zero could have counted. Its energy hasn't been tested against measurement."], "structure": {"cell": {"a": 3.784, "c": 19.82}, "sites": [["Zr", "3a", 0, 0, 0], ["Zr", "3a", 0, 0, 0.1767], ["As", "3a", 0, 0, 0.4205], ["As", "3a", 0, 0, 0.5892]], "relaxed_in": "r²SCAN", "starting_structure": "a calculated one from the Alexandria database"}, "values": {"unscreened_plasma_energy_of_free_electrons_eV": 1.77, "least_unscreened_plasma_energy_over_polarisations_eV": 1.42, "polarisation_of_plasmon_and_onset": "across c", "lowest_plasmon_eV": 18.57, "interband_onset_eV": null, "reflectance_percent": {"450 nm": 46, "550 nm": 43, "633 nm": 47, "650 nm": 48}, "permittivity_at_633_nm": {"ε1": 2.6, "ε2": 16}, "dip_in_reflectance": {"wavelength_nm": 490, "reflectance_percent": 41}, "interband_ε2": {"0.5 eV": 31, "0.75 eV": 50, "1 eV": 40, "1.25 eV": 30, "1.5 eV": 25, "2 eV": 16, "3 eV": 16, "5 eV": 9.6}, "colour_CIELAB": {"L*": 72, "a*": 5, "b*": -1, "C*": 5}, "sunlight_absorbed_by_an_opaque_piece_percent": 48, "daylight_through_a_10_nm_film_percent": 31, "width_of_hyperbolic_range_eV": 0.0, "absorption_of_a_small_sphere_in_water_um2_per_um3": {"400 to 700 nm": 13, "700 to 1350 nm": 5.3}, "mean_interband_ε2_from_800_to_2500_nm": 37}, "ground_state": {"method": "r²SCAN", "program": "dft", "energy_above_hull_meV_per_atom": 43, "magnetic_order": "none"}, "notes_on_the_results": {"notes": ["The free electrons' plasma energy is 1.77 eV (1.9 across c and 1.4 along c). The plasmon is given for light polarised across c, where the crystal conducts best. That polarisation's ε₁ first rises through zero at 0.23 eV, but with an ε₂ of 40 that is too damped to count as a plasmon. The lowest zero that is sharp, or has little loss, is the plasmon at 18.57 eV.", "Up to 8 eV, the mean ε₂ of the transitions between bands has local peaks of 50 at 0.8 eV and 18 at 2.9 eV. For light polarised across c, the ε₂ of the transitions between bands is already over 1 at 0.3 eV, the lowest energy that is looked at, so no onset is given. A clear window, in which it stays under 1 just above the plasmon, is looked for only where the plasmon lies under 5 eV.", "At 633 nm, by axis, ε is 4.1 + 14i across c and −0.43 + 21i along c. Depending on the polarisation, it reflects 44% across c and 55% along c, a contrast of 11 points.", "The absorption of a small sphere of it in water has no strong, clear peak between 0.5 and 5 eV, but rises to 48 μm² per μm³ by 5 eV. The sphere's plasmon needs ε₁ near −3.5 and a small ε₂.", "From 4.37 eV to 5.98 eV, ε₁ is negative for one polarisation and positive for another, and that is the widest of several such stretches. But to count as hyperbolic it has to be larger in size than ε₂ in both, and no such range is 0.05 eV wide. Within that stretch it comes nearest at 5.28 eV, where ε is 1.1 + 9.6i across c and −0.89 + 9.7i along c.", "The remaining notes are on the crystal's structure and ground state.", "The crystal lies 43 meV per atom above another structure of this formula, a measured one (COD 9008970) in space group P6_3/mmc."]}, "run_times": {"this_property": ["r²SCAN single point with independent-particle optics (4 atoms, 864 k-points, 63 bands, k·p interpolation between the k-points): 20 s on 4 vCPUs (AMD EPYC)."]}}